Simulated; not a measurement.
{"formula": "BaLaAgTeS2", "space_group": "Cmcm", "property": "refractive index and optical absorption", "method": {"name": "r²SCAN+rVV10 by independent particles, moved to HSE06's gap, without excitons, local fields, phonons or spin–orbit coupling", "program": "dft", "known_error": "In our tests on 54 crystals with direct gaps over 1.2 eV, it missed the refractive index measured below the gap by 3% on average, while Abbe numbers were about a quarter too high, and absorption near the edge was often only half the measured."}, "notes": ["If p, d or f levels of Te form a band edge, spin–orbit coupling mixes them, which can brighten a weak or forbidden transition, though not one that parity forbids, and can shrink the spread between polarisations. r²SCAN+rVV10 misplaces the f levels of La, so the transitions from or to them are unreliable.", "The onsets share the error of HSE06's gap. In our tests on 80 compounds of Cu or Ag, HSE06 missed the measured gap by 0.35 eV on average, and was usually too narrow.", "Coordinates of k are in the reciprocal axes of the conventional cell.", "The remaining notes are on the crystal's structure and ground state.", "r²SCAN+rVV10 puts Cu's and Ag's filled d levels too high, so such a compound's gap is typically 0.6 to 1.1 eV too narrow, and can close."], "caution": "Some of these results are doubtful; see the notes after them.", "values": {"refractive_index_at_long_wavelengths": 2.47, "electronic_permittivity": 6.11, "refractive_index_at_589_nm": 2.68, "refractive_index_at_589_nm_by_polarisation": {"along a": 2.74, "along b": 2.65, "along c": 2.66}, "birefringence_at_long_wavelengths": 0.059, "birefringence_at_589_nm": 0.098, "abbe_number": null, "onset_of_direct_absorption_at_1_per_μm_eV": 2.78, "onset_above_band_gap_eV": 0.89, "onset_of_direct_absorption_at_10_per_μm_eV": 3.38, "direct_absorption_at_589_nm_per_μm": 0.31, "efficiency_of_an_ideal_solar_cell_0.5_μm_thick_by_direct_absorption_percent": 10.8}, "structure": {"cell": {"a": 4.296, "b": 14.664, "c": 11.53}, "sites": [["Ag", "4c", 0, 0.4837, 0.25], ["Ba", "4c", 0, 0.784, 0.25], ["La", "4a", 0, 0, 0], ["Te", "4c", 0, 0.1028, 0.25], ["S", "8f", 0, 0.3785, 0.0751]], "relaxed_in": "r²SCAN+rVV10", "starting_structure": "a calculated one from the Open Quantum Materials Database"}, "ground_state": {"method": "r²SCAN+rVV10", "program": "dft", "energy_above_hull_meV_per_atom": 91, "magnetic_order": "none"}, "notes_on_the_results": {"notes": ["Every transition is moved up by 0.39 eV, which makes the least direct gap 1.93 eV, as in HSE06. The band gap in HSE06 is 1.89 eV, and without phonons nothing is absorbed between the two.", "The transition across r²SCAN+rVV10's least direct gap, at the zone-boundary point k = (0, 1, 0), is weak: its Kane energy 2|p|²/m is 0.09 eV, as a mean over polarisations (0.28 along a, 0.00 along b and 0.00 along c). The first transition at that point whose mean Kane energy is 1 eV or more lies 1.49 eV higher.", "Direct absorption that is under 1 per μm, but can still matter in a thick piece, begins at the least direct gap of 1.93 eV.", "Some polarisation reaches 1 per μm at 2.22 eV, and at 3.04 eV all of them do, a spread of 0.81 eV. By axis, it is first reached at 2.22 eV along a, 2.74 eV along b and 3.04 eV along c. In between, the strongest absorption falls back to 1.1 per μm, at 2.75 eV.", "Up to 9 eV, the mean ε₂, smoothed by 0.1 eV, has a peak of 10 at 4.2 eV.", "Light of 589 nm lies above the direct gap, so the index there is the real part of a complex one, which we haven't tested and which can change fast with the wavelength. The mean index rises by 0.1652 from 656 to 486 nm, for an Abbe number of 10.2, which doesn't count, since the crystal absorbs at or near those wavelengths.", "Sunlight (AM1.5G) offers 17.2 mA/cm² above the band gap of 1.89 eV, of which a film 500 nm thick on a mirror, with no reflection at its front, absorbs 7.5. With only the radiative loss of a perfect absorber with that gap, a film's efficiency would be 10.8%.", "Spin–orbit coupling, which is left out, narrows the least direct gap by 0.09 eV, and may move the onsets by as much."]}, "run_times": {"this_property": ["HSE06 single point with band energies (12 atoms, 24 k-points, bands at 2 k-points): 14 s on 16 vCPUs (AMD EPYC).", "r²SCAN+rVV10 single point with independent-particle optics (12 atoms, 81 k-points, 166 bands, k·p interpolation between the k-points): 2.0 min on 4 vCPUs (AMD EPYC).", "r²SCAN+rVV10 single point with independent-particle optics (12 atoms, 81 k-points, 1 k-point for the optics, 57 empty bands): 46 s on 4 vCPUs (AMD EPYC).", "Together these used 15 vCPU-minutes."]}}